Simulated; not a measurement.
{"property": "hyperfine couplings of a paramagnetic defect, as ESR and ENDOR would see them", "host": "silicon", "formula": "Si", "defect": "Au on a site of Si next to an interstitial Na", "symbol": "Au_Si–Na_i", "charge": -1, "spin_S": "1/2", "method": "Every coupling is calculated by DFT, and not measured, in the plane-wave PAW program VASP 6.6.1 (a patched build), with the tensors as in Szász, Hornos, Marsman and Gali (Phys. Rev. B 88, 075202). Each is under its method's name: the screened hybrid HSE06; DD-PBE0, an unscreened hybrid with a share of 1/ε∞ = 0.089 of exact exchange (with ε∞ from HSE06 in our DFT code); the meta-GGA r²SCAN; or the GGA PBEsol. With less exact exchange a trapped carrier tends to spread further. The cell has 216 sites, on r²SCAN's lattice from our DFT code, with the Γ point alone, a cutoff of 400 eV and the PAW files Au, Na_pv and Si_GW. The starting structure and the spin came from an earlier search over sites, shapes and spins, in r²SCAN and HSE06 in our DFT code. That state was first relaxed more tightly in HSE06 in that program. HSE06 relaxed it at that spin, aiming at forces under 0.05 eV/Å. Each method was then made self-consistent at that one structure and spin, from HSE06's orbitals. To show the one k-point's error, which is probably smaller in the hybrids, PBEsol was also run on a 2×2×2 Monkhorst–Pack mesh. The contact term includes VASP's perturbative term for the core's polarisation at Au, which VASP finds with a GGA's potential in every method. It leaves out the frozen core's polarisation at Na and Si. No quadrupole coupling is given for Au, as the field gradient there depends too much on the PAW file or on spin–orbit coupling. The calculation is scalar-relativistic, with no spin–orbit coupling, and so has no g shift and no orbital term. It has no vibrations either. Nuclear spins, moments and abundances are from EasySpin's table, after Stone (IAEA INDC(NDS)-0658 and 0650).", "lab_check": "For transition-metal guests' own nuclei, the method missed its check against 28 measured couplings: HSE06's median error in a coupling's size was 39%, with 8 within 30%. DD-PBE0's was 39%, r²SCAN's 51% and PBEsol's 48%. Even the 16 d³ and d⁵ ions of V to Fe, which have little orbital moment, were all too small in size in HSE06, by 30 to 57%. The 5 d⁷ and d⁸ ions of Co, Ni and Cu, whose orbital term is left out, were all too large, by 15 to 216%. For nuclei other than transition-metal guests' own, the method passed its check against 73 measured couplings of 45 centres: HSE06's median error in a coupling's size was 7%, with 65 within 30%. DD-PBE0's was 7%, r²SCAN's 10% and PBEsol's 19%. HSE06's median error in 16 measured quadrupole couplings' sizes was 8%, and 58 of 71 centres had the point group of their source's model. Signs weren't checked, and many of the measured values were read from abstracts or from others' tables. Another 8 measured centres have no finished calculation.", "known_error": "In tests in HSE06 on a few centres, the largest coupling of the atom with the most spin changed by up to 7% in a cell twice as large (5 centres, in SiC, AlN, Si₃N₄ and HfO₂), by up to 3% with a higher cutoff and finer grids (9 centres), and by under 1% when relaxed further (10). In the first two of those tests, weaker couplings changed by up to 11% and 6%. All of those were at the Γ point. For five more centres in smaller cells of InGaZnO₄, In₂O₃ and ZnO, three of them at a mean-value point, the higher cutoff and finer grids changed none by over 4%. In narrower gaps the spin reaches further, and the errors are larger: for Se⁺ in Si, in PBEsol, 512 sites on a mesh changed the nearest Si's coupling by about 20%, and a weaker one by over a factor of two. Each PAW file was tested on a few small radicals or free ions, against all-electron X2C in PySCF in the same functional, with the coupling's operator by our own code. Each isotope below has VASP's error in a for the worst test with s-like spin, and for the worst with pure p or d spin, whose a comes from polarisation alone, where there was such a test. Those errors are percentages of the all-electron HSE06 value, and a positive one lies on the side away from zero. With p or d spin, much of r²SCAN's and PBEsol's difference from HSE06 in a is this error in the core's treatment, so b and the atoms' spins compare the functionals more fairly. The field gradients weren't tested in that way. Quadrupole couplings of B, Zn, Ga, Ge and In may be somewhat off. Searching 61 defects again, with three times the random moves, found a lower state at 7 of their 183 stable charges (4%).", "definitions": "Couplings are for H = S·A·I, with the state's whole spin S, and include the sign of the isotope's magnetic moment. The isotropic part a is the contact term. The axial part b is half of the dipolar principal value of largest size, so an axial tensor has a + 2b along its axis and a − b across it. At g = 2, 28.0 MHz splits a line by 1 mT. Vzz is the electric field gradient's principal value of largest size, and η is |Vxx − Vyy|/|Vzz|. In the methods other than HSE06, b and Vzz are from the principal values whose axes lie nearest to HSE06's. An atom's spin is the net spin, in electrons, of all the space that is nearer to it than to any other atom, so a vacancy's is shared among its neighbours. The parts by angular momentum are those within its PAW sphere, which misses much of a diffuse orbital and can take in some of a neighbour's. Places are in Å from the defect's middle. They and the axes are in the Cartesian frame of the primitive cell below. A small v is a vacancy.", "notes": ["In PBEsol on the mesh a level is partly filled, or a filled one lies above an empty one, so there the state isn't a gapped ground state at this spin.", "In PBEsol the largest coupling of the atom with the most spin differs between the one k-point and the mesh by 25% of the larger, so the other methods' values may be rough too.", "Spin lies in the d shell of Au. Except in high-spin d⁵ and octahedral d³, the missing orbital term can change its couplings by up to a factor of three, or even their sign."], "structure_in_HSE06": {"in_words": "One Na lies between the sites, with 9 Si at 2.52 to 2.78 Å and 1 Au at 2.57 Å. One Au lies on a 4-fold site of Si, with 4 Si at 2.33 to 2.50 Å and 1 Na at 2.57 Å. Those two atoms are 2.57 Å apart.", "atoms_as_element_x_y_z_spin": ["Na 0.75 0.72 -0.75 0.01", "Au -0.75 -0.72 0.75 0.19", "Si -2.03 -2.20 2.03 0.03", "Si -2.00 0.68 -0.83 0.04", "Si 0.83 0.68 2.00 0.04", "Si 0.73 -2.07 -0.74 0.28", "Si 2.19 -0.77 -2.19 0.03", "Si 2.23 2.15 0.72 0.00", "Si -0.71 2.15 -2.23 0.00", "Si 0.76 3.46 -0.76 0.00", "Si 3.53 0.69 -0.76 0.00", "Si 0.76 0.69 -3.53 0.00"]}, "spin_on_all_atoms_by_element": {"HSE06": {"Au": 0.19, "Na": 0.01, "Si": 0.8}, "DD-PBE0": {"Au": 0.18, "Na": 0.01, "Si": 0.81}, "r²SCAN": {"Au": 0.18, "Na": 0.01, "Si": 0.81}, "PBEsol": {"Au": 0.15, "Na": 0.01, "Si": 0.83}, "PBEsol on the mesh": {"Au": 0.16, "Na": 0.01, "Si": 0.83}}, "isotopes": {"¹⁹⁷Au": {"I": "3/2", "γ/2π_MHz/T": 0.741, "Q_barn": 0.547, "natural_abundance_percent": 100.0, "tests_on_radicals": {"with pure d spin": {"all_electron_a_in_HSE06_MHz": -179, "VASP's_error_percent": {"HSE06": -9, "PBEsol": 14}}, "with s-like spin": {"all_electron_a_in_HSE06_MHz": 2786, "VASP's_error_percent": {"HSE06": 5, "r²SCAN": 8, "PBEsol": 12}}, "VASP's_error_in_b_in_HSE06_percent": 25}}, "²³Na": {"I": "3/2", "γ/2π_MHz/T": 11.269, "Q_barn": 0.104, "natural_abundance_percent": 100.0, "tests_on_radicals": {"with s-like spin": {"all_electron_a_in_HSE06_MHz": 877, "VASP's_error_percent": {"HSE06": -3, "r²SCAN": -13, "PBEsol": -3}}}}, "²⁹Si": {"I": "1/2", "γ/2π_MHz/T": -8.465, "natural_abundance_percent": 4.6832, "tests_on_radicals": {"with s-like spin": {"all_electron_a_in_HSE06_MHz": -416, "VASP's_error_percent": {"HSE06": 1, "r²SCAN": -5, "PBEsol": 2}}, "with pure p spin": {"all_electron_a_in_HSE06_MHz": -145, "VASP's_error_percent": {"HSE06": 3, "r²SCAN": -15, "PBEsol": 8}}, "VASP's_error_in_b_in_HSE06_percent": -1}}}, "about_the_shells": "No symmetry was imposed on the runs. The approximate point group has those of the crystal's operations that keep the nearby atoms within 0.07 Å (0.2 Å in a flexible network, if its bonds match), and the main spins and their couplings within 15%, in HSE06 or on a mesh if one was run. Spins and tensors are averaged over it, since the supercell and its k-point often have less symmetry than the defect. Where they split like nuclei by more than that, the group found is too low. A shell is the nuclei of one element that lie about as far from the defect's middle and whose principal values match within about 5% of the largest, by symmetry or by chance. Its values are their mean, and its place, neighbours and axis are those of one of them. Only the defect's own atoms, those with the most spin and the most strongly coupled are given, and none that lies nearly as close to the defect's image in the next cell. The values are for one frozen structure, whose spin can be gathered on fewer atoms than ESR finds. A real centre that hops or tunnels between like distortions shows their average, and one on another of the host's sites may differ.", "approximate_point_group": "Cs", "shells": [{"nucleus": "¹⁹⁷Au", "count": 1, "role": "the defect's own", "caution": "Some of these results are doubtful; see the notes after them.", "place_Å": "-0.75 -0.72 0.75", "from_the_nearest_atom_with_the_most_spin_Å": 2.5, "neighbours": "4 Si at 2.33 to 2.50 Å and 1 Na at 2.57 Å", "spin_on_each_atom": {"HSE06": 0.19, "DD-PBE0": 0.177, "r²SCAN": 0.18, "PBEsol": 0.155, "PBEsol on the mesh": 0.159}, "spin_in_its_sphere_in_HSE06": {"s": 0.001, "p": 0.065, "d": 0.066}, "isotropic_a_MHz": {"HSE06": -8.51, "DD-PBE0": 0.17, "r²SCAN": -6.52, "PBEsol": 7.97, "PBEsol on the mesh": 3.19}, "core's_part_of_a_in_HSE06_MHz": -9.63, "axial_b_MHz": {"HSE06": 17.4, "DD-PBE0": 16.1, "r²SCAN": 16.5, "PBEsol": 13.9, "PBEsol on the mesh": 8.43}, "principal_values_in_HSE06_MHz": [26.3, -25.9, -25.9], "axis_of_b_in_HSE06": "0.58 -0.56 -0.58", "notes_on_the_results": {"caution": ["Between the one k-point and the mesh, PBEsol differs by over a third in this shell's largest hyperfine coupling, so every method is rough there."]}}, {"nucleus": "²³Na", "count": 1, "role": "the defect's own", "place_Å": "0.75 0.72 -0.75", "from_the_nearest_atom_with_the_most_spin_Å": 2.78, "neighbours": "9 Si at 2.52 to 2.78 Å and 1 Au at 2.57 Å", "spin_on_each_atom": {"HSE06": 0.015, "DD-PBE0": 0.014, "r²SCAN": 0.014, "PBEsol": 0.013, "PBEsol on the mesh": 0.014}, "spin_in_its_sphere_in_HSE06": {"p": 0.001}, "isotropic_a_MHz": {"HSE06": -0.16, "DD-PBE0": 0.36, "r²SCAN": 0.92, "PBEsol": 0.76, "PBEsol on the mesh": 0.77}, "axial_b_MHz": {"HSE06": 1.67, "DD-PBE0": 1.5, "r²SCAN": 1.59, "PBEsol": 1.23, "PBEsol on the mesh": 0.76}, "principal_values_in_HSE06_MHz": [3.18, -2.01, -1.65], "axis_of_b_in_HSE06": "-0.05 1.00 0.05", "quadrupole_coupling_eQVzz/h_MHz": {"HSE06": -3.22, "DD-PBE0": -3.07, "r²SCAN": -2.96, "PBEsol": -2.96, "PBEsol on the mesh": -2.85}, "η_in_HSE06": 0.28}, {"nucleus": "²⁹Si", "count": 1, "role": "the one with the most spin in HSE06", "place_Å": "0.73 -2.07 -0.74", "neighbours": "3 Si at 2.34 to 2.43 Å, 1 Au at 2.50 Å and 1 Na at 2.78 Å", "spin_on_each_atom": {"HSE06": 0.278, "DD-PBE0": 0.253, "r²SCAN": 0.269, "PBEsol": 0.214, "PBEsol on the mesh": 0.165}, "spin_in_its_sphere_in_HSE06": {"s": 0.026, "p": 0.103}, "isotropic_a_MHz": {"HSE06": -227, "DD-PBE0": -197, "r²SCAN": -220, "PBEsol": -161, "PBEsol on the mesh": -122}, "axial_b_MHz": {"HSE06": -32.7, "DD-PBE0": -29.8, "r²SCAN": -31.1, "PBEsol": -25.3, "PBEsol on the mesh": -18.7}, "principal_values_in_HSE06_MHz": [-292, -194, -194], "axis_of_b_in_HSE06": "-0.54 0.64 0.54"}, {"nucleus": "²⁹Si", "count": 1, "place_Å": "-3.32 -0.73 3.32", "from_the_nearest_atom_with_the_most_spin_Å": 5.89, "neighbours": "4 Si at 2.34 to 2.36 Å", "spin_on_each_atom": {"HSE06": 0.034, "DD-PBE0": 0.034, "r²SCAN": 0.034, "PBEsol": 0.033, "PBEsol on the mesh": 0.026}, "spin_in_its_sphere_in_HSE06": {"s": 0.003, "p": 0.011, "d": 0.002}, "isotropic_a_MHz": {"HSE06": -26.0, "DD-PBE0": -23.5, "r²SCAN": -28.3, "PBEsol": -19.8, "PBEsol on the mesh": -18.0}, "axial_b_MHz": {"HSE06": -3.89, "DD-PBE0": -3.83, "r²SCAN": -3.95, "PBEsol": -3.5, "PBEsol on the mesh": -2.75}, "principal_values_in_HSE06_MHz": [-33.7, -22.6, -21.5], "axis_of_b_in_HSE06": "-0.55 0.62 0.55"}, {"nucleus": "²⁹Si", "count": 2, "place_Å": "3.48 -4.76 -0.75", "from_the_nearest_atom_with_the_most_spin_Å": 3.84, "neighbours": "4 Si at 2.36 Å", "spin_on_each_atom": {"HSE06": 0.028, "DD-PBE0": 0.029, "r²SCAN": 0.029, "PBEsol": 0.028, "PBEsol on the mesh": 0.023}, "spin_in_its_sphere_in_HSE06": {"s": 0.003, "p": 0.011, "d": 0.001}, "isotropic_a_MHz": {"HSE06": -23.4, "DD-PBE0": -22.5, "r²SCAN": -26.6, "PBEsol": -22.3, "PBEsol on the mesh": -18.0}, "axial_b_MHz": {"HSE06": -3.72, "DD-PBE0": -3.77, "r²SCAN": -3.83, "PBEsol": -3.64, "PBEsol on the mesh": -2.77}, "principal_values_in_HSE06_MHz": [-30.9, -20.0, -19.4], "axis_of_b_in_HSE06": "-0.58 0.59 0.57"}, {"nucleus": "²⁹Si", "count": 2, "place_Å": "-0.56 2.04 3.32", "from_the_nearest_atom_with_the_most_spin_Å": 5.91, "neighbours": "4 Si at 2.34 to 2.36 Å", "spin_on_each_atom": {"HSE06": 0.03, "DD-PBE0": 0.03, "r²SCAN": 0.03, "PBEsol": 0.03, "PBEsol on the mesh": 0.025}, "spin_in_its_sphere_in_HSE06": {"s": 0.002, "p": 0.009, "d": 0.002}, "isotropic_a_MHz": {"HSE06": -20.7, "DD-PBE0": -18.8, "r²SCAN": -21.9, "PBEsol": -15.9, "PBEsol on the mesh": -13.8}, "axial_b_MHz": {"HSE06": -3.37, "DD-PBE0": -3.34, "r²SCAN": -3.36, "PBEsol": -3.07, "PBEsol on the mesh": -2.35}, "principal_values_in_HSE06_MHz": [-27.4, -17.7, -16.8], "axis_of_b_in_HSE06": "0.62 -0.56 -0.55"}, {"nucleus": "²⁹Si", "count": 1, "caution": "Some of these results are doubtful; see the notes after them.", "place_Å": "-4.69 -2.04 4.69", "from_the_nearest_atom_with_the_most_spin_Å": 7.68, "neighbours": "4 Si at 2.35 to 2.36 Å", "spin_on_each_atom": {"HSE06": 0.018, "DD-PBE0": 0.018, "r²SCAN": 0.019, "PBEsol": 0.017, "PBEsol on the mesh": 0.014}, "spin_in_its_sphere_in_HSE06": {"s": 0.002, "p": 0.007, "d": 0.001}, "isotropic_a_MHz": {"HSE06": -17.2, "DD-PBE0": -17.1, "r²SCAN": -19.6, "PBEsol": -20.7, "PBEsol on the mesh": -13.2}, "axial_b_MHz": {"HSE06": -2.27, "DD-PBE0": -2.18, "r²SCAN": -2.29, "PBEsol": -1.91, "PBEsol on the mesh": -1.54}, "principal_values_in_HSE06_MHz": [-21.8, -15.2, -14.8], "axis_of_b_in_HSE06": "0.62 0.48 -0.62", "notes_on_the_results": {"caution": ["Between the one k-point and the mesh, PBEsol differs by over a third in this shell's largest hyperfine coupling, so every method is rough there."]}}, {"nucleus": "²⁹Si", "count": 2, "caution": "Some of these results are doubtful; see the notes after them.", "place_Å": "-2.00 0.68 -0.83", "from_the_nearest_atom_with_the_most_spin_Å": 3.87, "neighbours": "3 Si at 2.32 to 2.40 Å, 1 Au at 2.45 Å and 1 Na at 2.75 Å", "spin_on_each_atom": {"HSE06": 0.039, "DD-PBE0": 0.039, "r²SCAN": 0.038, "PBEsol": 0.039, "PBEsol on the mesh": 0.065}, "spin_in_its_sphere_in_HSE06": {"s": 0.001, "p": 0.011, "d": 0.002}, "isotropic_a_MHz": {"HSE06": -7.08, "DD-PBE0": -5.55, "r²SCAN": -6.41, "PBEsol": -4.66, "PBEsol on the mesh": -24.1}, "axial_b_MHz": {"HSE06": -4.0, "DD-PBE0": -4.02, "r²SCAN": -3.92, "PBEsol": -4.0, "PBEsol on the mesh": -6.65}, "principal_values_in_HSE06_MHz": [-15.1, -3.31, -2.84], "axis_of_b_in_HSE06": "-0.66 0.68 -0.33", "notes_on_the_results": {"caution": ["Between the one k-point and the mesh, PBEsol differs by over a third in this shell's largest hyperfine coupling, so every method is rough there."]}}], "agreement_between_methods": {"about": "Each is against HSE06. The overlap is 1 − Σ|s − s′|/Σ(|s| + |s′|) over all atoms, and is 1 where their spins are the same. The counts and the mean are over the shells above that have a principal value of 5 MHz or more in HSE06, and the mean is of the changes' sizes, in the principal value whose axis lies nearest to that of HSE06's largest.", "DD-PBE0": {"overlap_of_the_atoms'_spins": 0.96, "shells_with_the_same_sign_of_a": "6 of 7", "same_strongest_shell": true, "mean_change_in_the_largest_principal_value_percent": 9}, "r²SCAN": {"overlap_of_the_atoms'_spins": 0.96, "shells_with_the_same_sign_of_a": "7 of 7", "same_strongest_shell": true, "mean_change_in_the_largest_principal_value_percent": 6}, "PBEsol": {"overlap_of_the_atoms'_spins": 0.89, "shells_with_the_same_sign_of_a": "6 of 7", "same_strongest_shell": true, "mean_change_in_the_largest_principal_value_percent": 20}}, "host_crystal": {"space_group": "Fd-3m", "primitive_cell_Å": ["0.0000 2.7221 -2.7221", "-2.7221 -2.7221 0.0000", "0.0000 2.7221 2.7221"], "supercell_matrix": [[-3, -6, -3], [-3, 0, 3], [-3, 0, -3]], "nearest_image_Å": 16.3}, "run_times": ["a rough start in PBEsol or PBEsol+U, an HSE06 relaxation, and the couplings in HSE06 and then in the three other methods, and in PBEsol on a mesh, in VASP (217 atoms): 6,338 s on 32 vCPUs (AMD EPYC)."]}